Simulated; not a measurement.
{"formula": "NdMnGe", "space_group": "P4/nmm", "property": "plasma frequency and Fermi velocity", "method": {"name": "r²SCAN", "program": "Our DFT code and BoltzTraP2 26.3.1", "known_error": "In our tests on 28 metals, its plasma frequencies missed the measured ones by 13% in the median and were mostly too high, most of all in the magnets Fe and FeSn, at 1.7 and 2.6 times the measured."}, "notes": ["BoltzTraP2 interpolated the bands from 390 irreducible k-points. The sums over the Fermi surface are at 300 K, without spin–orbit coupling. The plasma frequency is Drude's, unscreened. All electrons are taken to have one mean free path λ, which isn't calculated. Correlations that make electrons heavier are left out.", "These are the figures of the magnetic order that is given, and can change much with that order.", "The remaining notes are on the crystal's structure and ground state.", "Nd is calculated as trivalent, with its 4f electrons held in the core, so their moment and levels are left out. Its PAW file is pslibrary's, regenerated with an added f projector that was set by agreement with VASP.", "r²SCAN can give a metal moments that are too large, or that the real one lacks, and can choose the wrong order.", "r²SCAN's large moments on Mn made several metals' volumes over 5% too large in our tests."], "caution": "Some of these results are doubtful; see the notes after them.", "values": {"plasma_frequency_eV": 0.25, "rms_fermi_velocity_1e5_m_per_s": 1.36, "resistivity_times_mean_free_path_1e-16_ohm_m2": null, "lowest_plasma_frequency_eV": 0.24, "highest_plasma_frequency_eV": 0.26, "resistivity_times_mean_free_path_along_best_axis_1e-16_ohm_m2": null, "resistivity_times_mean_free_path_along_worst_axis_1e-16_ohm_m2": null}, "structure": {"origin_choice": 2, "cell": {"a": 4.176, "c": 7.454}, "sites": [["Nd", "2c", 0.25, 0.25, 0.3492], ["Mn", "2a", 0.75, 0.25, 0], ["Ge", "2c", 0.25, 0.25, 0.784]], "relaxed_in": "r²SCAN", "starting_structure": "a calculated one from the Materials Project"}, "ground_state": {"method": "r²SCAN", "program": "our DFT code", "energy_above_hull_meV_per_atom": 0, "magnetic_order_without_4f_moments": "antiferromagnetic"}, "notes_on_the_results": {"notes": ["The plasma frequency is 0.26 eV in the ab plane and 0.24 along c, with a root mean square of 0.25. On their own k-mesh, these sums have 0.029 states per eV and atom at the Fermi level.", "The resistivity times λ is 1200 × 10⁻¹⁶ Ω m² in the ab plane and 1300 along c, with a harmonic mean of 1200. A product of over 999 isn't given as a value, since it is only rough, and the k-mesh's noise can make it far too low.", "In this method it has few carriers, whose number rests on a slight overlap of the bands, so these figures are only rough."]}, "run_times": {"this_property": ["Our DFT code, r²SCAN single point with band energies, 5 runs (6 atoms, 648 k-points, spin-polarised): from 17 s (bands at 72 k-points) to 35 s (bands at 320 k-points) on 16 vCPUs (AMD EPYC), summing to 2.1 min.", "BoltzTraP2, band interpolation and Boltzmann transport, 3 runs (6 atoms, 8 bands): from 3 s (72 irreducible k-points) to 5 s (390 irreducible k-points) on 4 vCPUs (AMD EPYC), summing to 12 s.", "Together these used 34 vCPU-minutes."]}}